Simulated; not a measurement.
{"material": "amorphous Si₀.₉Hf₀.₁O₂ on 3C-SiC", "family": "amorphous insulators on silicon, germanium and other cubic channels", "design": {"channel": "3C-SiC", "host": "Si", "guest": "Hf", "share": 0.1, "nitrogen": 0}, "what": "band alignment of amorphous Si₀.₉Hf₀.₁O₂ and 3C-SiC(001), as the mean of 10 stacks", "method": "A stack is periodic, with two abrupt interfaces on 3C-SiC(001), and has no native oxide, interlayer, hydrogen or fixed charge. Both of the channel's faces end in Si. The insulator has just enough extra anions to take the electrons of the faces' cut bonds. The insulator was melted and quenched between the faces by the learned potential PET-MAD, with every mass set to 25 u, under restraints that keep the channel whole, its back bonds free of anions, the anions apart and the film unpolarised. Then r²SCAN relaxed it for up to about eight steps at one k-point, with the channel's inner planes held, and lined up the two sides by the potentials at their atoms. The insulator's edges are medians over 6 cells of the glass alone, which PET-MAD quenched and r²SCAN relaxed. They are from PBE0 with 1/ε∞ of exact exchange, in one snapshot of PET-MAD's zero-point and 300 K vibrations. The channel's edges are HSE06's at r²SCAN's lattice, with the valence edge raised as spin–orbit coupling raises r²SCAN's. The code is our DFT code, but for the channel's lattice and spin–orbit shift and the glass's ε∞, which are VASP's. The optical permittivity is from r²SCAN in VASP.", "check_against_measurements": {"summary": "This method failed its check, against internal photoemission from one group on 12 channels and photoemission from seven groups on silicon. Between channels, a change in the insulator's conduction edge over the channel's valence edge was 0.68 eV off (root mean square), where 0.5 was allowed and predicting no change gives 0.70. A change of insulator was 0.69 eV off for electrons, against 0.64, and 0.87 for holes, against 0.92. Without silica, both were about twice as far off as predicting no change. Against internal photoemission, the conduction edges of insulators other than silica lay 0.5 eV too low on silicon, on average, and 0.5 eV too high on germanium. Barriers for holes were 0.7 eV too high on average, and Al₂O₃'s and HfO₂'s on silicon 0.9 to 2.3 eV too high. Nine of the alloy channels weren't compared, SiGe among them. The channel's gap, which the barrier for electrons subtracts, is unchecked, as are the density, the permittivity and the bonds.", "properties": {}}, "caveats": ["The potential feels no long-range field, and it sets where the ions near the interface end up, and so the interface's dipole. Melting eight pairs again in r²SCAN moved their mean barriers by up to 0.7 eV, and the standard errors leave that out.", "A stack has a gap if r²SCAN gives it over 0.3 eV at its one k-point. The others are averaged in, and the mean is unsound if they are the majority.", "By our own rule, a cell is partly crystallised if its cations' strongest Bragg peak is over half a perfect crystal's. Glassy ones have 0.15 to 0.4 of it, and some lie between.", "The hybrid's gaps of these glasses can miss those of real films by about 2 eV either way. Silica's is 9.9 eV against a measured 8.9 (Afanas'ev and Stesmans, 2000)."], "against_photoemission": "This very pair wasn't compared. In the check's SiO₂ on 3C-SiC, the insulator's conduction edge over the channel's valence edge is within 0.1 eV of one group's measured value, and the barrier for holes is 1.09 eV above what follows from that group's gap of the insulator. This design may miss by another amount.", "percent_of_stacks_with_a_gap": 100.0, "channel_gap_ev": 2.221, "values": {"electron_barrier_ev": 3.286, "hole_barrier_ev": 3.625, "insulator_gap_ev": 9.132, "density_g_cm3": 2.778, "optical_permittivity": 2.253}, "standard_errors_of_sampling": {"electron_barrier_ev": 0.223, "hole_barrier_ev": 0.275, "insulator_gap_ev": 0.124, "density_g_cm3": 0.078, "optical_permittivity": 0.043}, "standard_deviation_between_stacks_ev": 0.669, "with_the_glass_edges_from": {"r2scan": {"electron_barrier_ev": 2.362, "hole_barrier_ev": 1.345}, "hse06": {"electron_barrier_ev": 2.663, "hole_barrier_ev": 2.189}, "dielectric_dependent_pbe0_at_rest": {"electron_barrier_ev": 3.669, "hole_barrier_ev": 3.855}}, "partly_crystallised_but_counted_with_the_rest": {"stacks": "0 of 10", "cells_of_the_glass": "0 of 6"}, "definitions": "The barrier for holes is the channel's valence edge less the insulator's, and that for electrons is the insulator's conduction edge less the channel's. By our own rule, the glass's valence edge passes over one filled level for every 20 anions, which in oxides usually puts it 0.2 to 0.7 eV under the highest, and with nitrogen can put it further. Its conduction edge passes over up to as many empty levels that are spread over fewer than ten atoms.", "run_times": ["r²SCAN and HSE06 on the channel's crystal in our DFT code (8 atoms): 9 s on 16 vCPUs (AMD EPYC).", "melt, quench and vibrations of the glass with PET-MAD, 6 runs (114 atoms): 2,569 to 2,647 s each on 4 vCPUs (AMD EPYC).", "r²SCAN relaxation of the glass in our DFT code, 6 runs (114 atoms): 123 to 323 s each on 16 vCPUs (AMD EPYC, Intel Xeon).", "levels of the glass in our DFT code, once with HSE06 and twice with dielectric-dependent PBE0, 6 runs (114 atoms): 223 to 369 s each on 16 vCPUs (AMD EPYC, Intel Xeon).", "melt and quench of the insulator on the channel with PET-MAD, 10 runs (240 atoms): 1,076 to 1,495 s each on 16 vCPUs (AMD EPYC).", "r²SCAN relaxation of the stack in our DFT code, 10 runs (240 atoms): 80 to 265 s each on 16 vCPUs (AMD EPYC, Intel Xeon)."]}